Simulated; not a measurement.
{"formula": "CaSe", "space_group": "P6_3/mmc", "property": "electric field gradients and quadrupole couplings", "method": {"name": "r²SCAN+rVV10", "program": "dft", "known_error": "In our tests on 74 crystals, 83 quadrupole couplings of various elements lay typically 10% from the measured ones, and within 25% four times in five, though small ones can be far off."}, "notes": ["The gradients are for atoms at rest. Vzz is the tensor's principal value of largest size. A coupling is the size of eQVzz/h, for the isotope's tabulated quadrupole moment Q (Stone, IAEA, INDC(NDS)-0833, 2021).", "The remaining notes are on the crystal's structure and ground state.", "The gap in r²SCAN+rVV10 is typically 20 to 30% too narrow, by our tests."], "structure": {"cell": {"a": 4.111, "c": 7.138}, "sites": [["Ca", "2a", 0, 0, 0], ["Se", "2c", "1/3", "2/3", 0.25]], "relaxed_in": "r²SCAN+rVV10", "starting_structure": "a calculated one from the Alexandria database"}, "values": {"sites": {"Ca": {"Vzz_1e21_V_per_m2": -0.57, "asymmetry": 0.0, "Vzz_axis": "along c", "isotope": "43Ca", "quadrupole_coupling_size_MHz": 0.562, "highest_NQR_line_MHz": 0.12}, "Se": {"Vzz_1e21_V_per_m2": 2.55, "asymmetry": 0.0}}}, "ground_state": {"method": "r²SCAN+rVV10", "program": "dft", "energy_above_hull_meV_per_atom": 79, "magnetic_order": "none"}, "notes_on_the_results": {"notes": ["The remaining notes are on the crystal's structure and ground state.", "The crystal lies 79 meV per atom above another structure of this formula, a measured one (COD 9008607) in space group Fm-3m."]}, "run_times": {"this_property": ["r²SCAN+rVV10 single point with electric field gradients (4 atoms, 486 k-points): 6 s on 4 vCPUs (AMD EPYC)."]}}